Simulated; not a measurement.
{"formula": "Al2O3", "space_group": "Pna2_1", "property": "point defect", "of": {"defect": "interstitial Li"}, "method": {"name": "r²SCAN supercell at one k-point, searched from several starting structures in PBEsol, corrected for its size, and set against HSE06's band edges", "program": "VASP 6.6.1, with our DFT code for the band edges and the permittivity, and pydefect 0.10.1 for the correction", "known_error": "This sort of defect wasn't checked systematically, but donors' levels deeper than 0.1 eV were 0.4 eV from measured ones on average, and anion vacancies' 0.6 eV; formation energies were 0.5 eV off for Schottky and Frenkel pairs, nearly all in halides, and a like calculation of neutral oxygen vacancies was 0.8 eV off."}, "notes": ["Charges from +1 to −1 were calculated, in a supercell of 80 atoms whose images lie 9.6 Å apart. There, at one mean-value k-point, away from Γ, VASP relaxed ten defect structures with PBEsol, and then, with r²SCAN, the best at each charge that the defect held. A relaxation stops, often at its first step in the second functional, once it is predicted to gain under 4 meV more in the first or 8 meV in the second, and that gain is counted. One that runs out of steps may have up to 50 meV left. The size correction (after Kumagai and Oba) uses a static permittivity of 11.0 to 11.5 by axis.", "Only its likeliest places were calculated, so a lower one may have been missed. Only the nearest neighbours are listed, so longer bonds may be left out. HSE06 often makes so wide a gap too narrow, by a few tenths of an eV or, in the widest, by over 2 eV, so levels may lie further from one edge or both than is given, and one just inside the true gap may be missed. The edges' error also passes into the formation energies of charged states, and of those with a shallow or localised carrier.", "The remaining notes are on the crystal's structure and ground state.", "A real form can lie above another if it is made at high pressure or temperature. DFT can also misrank two forms, as r²SCAN puts rutile above anatase, and hcp Co above bcc.", "The gap in r²SCAN is typically 20 to 30% too narrow, by our tests."], "structure": {"cell": {"a": 4.837, "b": 8.312, "c": 8.937}, "sites": [["Al", "4a", 0.1732, 0.0305, 0], ["Al", "4a", 0.1837, 0.66, 0.0098], ["Al", "4a", 0.1861, 0.346, 0.7881], ["Al", "4a", 0.177, 0.3476, 0.2007], ["O", "4a", 0.0204, 0.8243, 0.1288], ["O", "4a", 0.0216, 0.4881, 0.6353], ["O", "4a", 0.0186, 0.1685, 0.1411], ["O", "4a", 0.1567, 0.6686, 0.3742], ["O", "4a", 0.157, 0.999, 0.4054], ["O", "4a", 0.1567, 0.3388, 0.3997]], "relaxed_in": "r²SCAN", "starting_structure": "a measured one from the Crystallography Open Database"}, "values": {"host_band_gap_eV": 7.0, "stable_charges": [1, 0], "transition_levels": [{"charges": "+1/0", "above_valence_band_eV": 6.96, "below_conduction_band_eV": 0.04, "kind": "shallow donor"}], "formation_energy_with_fermi_level_at_valence_band_top_eV": {"+1": -2.96, "0": 4.0, "-1": 11.38}, "formation_energy_with_fermi_level_in_mid_gap_eV": 0.54, "growth_for_these_energies": {"favours_the_defect": "most", "chemical_potentials_from_elements_at_0_K_eV": {"Li": -1.5}, "in_equilibrium_with": ["elemental Al", "solid LiAl₅O₈ from the Materials Project"]}}, "ground_state": {"method": "r²SCAN", "program": "our DFT code", "energy_above_hull_meV_per_atom": 25, "magnetic_order": "none"}, "notes_on_the_results": {"notes": ["Aligned by the mean electrostatic potential, HSE06's valence-band top lies 0.92 eV below r²SCAN's, and its conduction-band bottom 0.08 eV above r²SCAN's, whose gap is 6.00 eV with the supercell's settings. Unless it is said below, a deep level stays put while those edges move, so its depth changes by that edge's shift.", "The level (+1/0) is shallow: no deeper state of its electron was found by a search that began in PBEsol, and a hydrogen-like model with a calculated band mass of 0.39 free-electron masses binds it by roughly 0.041 eV. No negative state was found to be stable in the gap (though the crossing (+1/−1) lies only 0.17 eV inside the conduction band).", "At a charge of +1, it has 6 O at 1.87 to 2.19 Å, and one Al atom has moved 1.5 Å away from it.", "At a charge of −1 it or the atoms near it can rearrange, but the best such structure that was found misses being stable by 0.38 eV where it comes nearest: it has 5 O at 1.83 to 2.11 Å.", "From its element at 0 K, whatever else that would form, it costs 1.50 eV less.", "O₂ is taken as no richer than at 1000 K and 1 bar, and all else is at 0 K. With the Fermi level less than 2.96 eV above the valence-band top its energy is below zero, so it would form until it had pushed the Fermi level back.", "The remaining notes are on the crystal's structure and ground state.", "The crystal lies 25 meV per atom above another structure of this formula, a measured one (COD 2300448) in space group R-3c."]}, "run_times": {"this_property": ["Our DFT code, r²SCAN single point (40 atoms, 24 k-points): 17 s on 4 vCPUs (AMD EPYC).", "Our DFT code, HSE06 single point (40 atoms, 16 k-points): 67 s on 16 vCPUs (AMD EPYC).", "Our DFT code, r²SCAN single point with band energies (40 atoms, 54 k-points, bands at 4 k-points): 10 s on 16 vCPUs (AMD EPYC).", "Our DFT code, r²SCAN DFPT Γ-point phonons, permittivity and Born charges with their ground state (40 atoms, 24 k-points, further k-points of its own for the field's response): 94 s on 16 vCPUs (AMD EPYC).", "pydefect, finite-size charge corrections, 9 runs: 2 to 3 s each on 4 vCPUs (Intel Xeon), summing to 19 s.", "Its runs, timed or not, include those on the perfect crystal, and any on an element, but not those behind its hull of competing phases."]}}